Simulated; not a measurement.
{"formula": "Si", "space_group": "Fd-3m", "property": "the electronic and static permittivities, Born charges and optical vibrations at Γ", "method": {"name": "the dielectric response, starting from the crystal as relaxed in PBE+D3", "program": "our DFT code", "run_in": "PBE+D3", "as_run": ["Our DFT code calculated the response to a field and the vibrations at Γ by perturbation theory in PBE+D3, for the relaxed crystal. The k-mesh may be coarse for the vibrations. It wasn't refined further, since a small error in their forces would change the static permittivity by under 4%."], "by_quantity": ["birefringence: PBE+D3, of the electrons alone, at long wavelengths; in size", "refractive index: PBE+D3, of the electrons alone, at long wavelengths"], "in_general": "Perturbation theory gives the electronic permittivity and, except in most magnets, the Born charges. Where it can't take the ground state's functional, another stands in. Harmonic vibrations give the ions' part. Against measurements, r²SCAN's electronic permittivity was typically 5% off (HSE06's 2%), at worst 31% high or 66% low, and the top frequency 3%. Across 120 crystals, r²SCAN's static permittivity was typically 4% off below 20, and 21% above. Our DFT code gives the electrons' response and force constants. A repeat uses VASP. Our own scripts take slopes where runs give only forces or Berry phases, impose symmetry and sum rules, find the modes, and apply Gonze and Lee's formulas."}, "notes": ["The Born charges are zero by symmetry."], "caution": "Some of these results are doubtful; see the notes after them.", "values": {"electronic_permittivity": 12.88, "static_permittivity": 12.9, "refractive_index": 3.589, "birefringence": 0, "lowest_optical_vibration_at_Γ_in_cm⁻¹": 517, "highest_vibration_at_Γ_without_the_longitudinal_shift_in_cm⁻¹": 517, "highest_vibration_at_Γ_with_the_longitudinal_shift_in_cm⁻¹": 517}, "structure": {"origin_choice": 2, "cell": {"a": 5.421}, "sites": [["Si", "8a", 0.125, 0.125, 0.125]], "relaxed_in": "PBE+D3", "starting_structure": "a measured one from the Crystallography Open Database"}, "notes_on_the_results": {"notes": ["Our DFT code calculated the response to a field and the vibrations at Γ by perturbation theory in PBE+D3, for the relaxed crystal. The k-mesh may be coarse for the vibrations. It wasn't refined further, since a small error in their forces would change the static permittivity by under 4%.", "Electronic permittivity ε∞, with the ions held: 12.88. Well below the gap and above the vibrations, the mean gives a refractive index of 3.589.", "No vibration is polar, so the static permittivity is the same.", "Optical vibrations at Γ in cm⁻¹: 517 (×3)."]}, "run_times": {"this_calculation": ["Our DFT code, PBE+D3 DFPT Γ-point phonons, permittivity and Born charges with their ground state (2 atoms, 7×7×7 k-mesh, 8×8×8 k-mesh for the field's response in a reduced basis): 6 s on 4 vCPUs (Intel Xeon)."]}}